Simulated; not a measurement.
{"formula": "TaNi3", "space_group": "I4/mmm", "property": "vacancy", "of": {"defect": "Ni vacancy", "site": ["Ni", "2b", 0, 0, 0.5], "charge": 0}, "method": {"name": "r²SCAN supercell, relaxed in a fixed cell", "program": "dft", "known_error": "In 25 pure metals the vacancy's energy was 0.3 eV from the measured one on average and up to 1.1 eV off; no alloy or metallic compound was checked, and of magnetic compounds only two oxides, whose O vacancies were 0.3 and 0.9 eV too high."}, "notes": ["It is in a supercell of 64 atoms that repeats every 10.2 Å.", "In the compound the chemical potential of Ni is at most its element's, and wherever it is lower, the vacancy costs less by as much.", "An element's sites are numbered in the order in which the structure lists them.", "The values leave out spin–orbit coupling."], "structure": {"cell": {"a": 3.599, "c": 7.416}, "sites": [["Ta", "2a", 0, 0, 0], ["Ni", "2b", 0, 0, 0.5], ["Ni", "4d", 0, 0.5, 0.25]], "relaxed_in": "r²SCAN", "starting_structure": "a measured one from the Crystallography Open Database"}, "values": {"formation_energy_with_its_atom_put_in_its_element_eV": 1.64, "the_same_with_no_atom_moved_eV": 1.75, "element_as": "ferromagnetic fcc Ni (space group Fm-3m)", "change_of_net_moment_muB": 0.0}, "ground_state": {"method": "r²SCAN", "program": "dft", "energy_above_hull_meV_per_atom": 0, "magnetic_order": "none"}, "notes_on_the_results": {"notes": ["Of the sites that DFT relaxed, the cheapest is Ni1.", "Relaxing moves the nearest atoms: 4 Ta by 0.07 Å inwards on average; 8 Ni by under 0.01 Å on average.", "A learned potential (PET-OMat) gave DFT its first guesses, and found no other low minimum by pushing the atoms around this vacancy. Also relaxed: Ni2, 0.52 eV higher (its largest move is Ta's 0.08 Å)."]}, "run_times": {"this_property": ["The learned potential PET-OMat, relaxations of a supercell with a vacancy (63 atoms, 2 defect positions): 27 s on 16 vCPUs (AMD EPYC).", "r²SCAN relaxation in a fixed cell, 3 runs (3×3×3 k-mesh, 4 steps): from 27 s (64 atoms) to 43 s (63 atoms) on 16 vCPUs (AMD EPYC), summing to 99 s.", "r²SCAN single point, 7 runs (63 atoms): from 20 s (3×3×3 k-mesh) to 81 s (200 k-points) on 16 vCPUs (AMD EPYC), summing to 5.8 min.", "r²SCAN single point, 2 runs (4 atoms): 4 s (432 k-points) and 8 s (3,200 k-points) on 4 vCPUs (AMD EPYC).", "Together these used 2.1 vCPU-hours.", "Its runs, timed or not, include those on the perfect crystal, but not any shared ones behind its element's energy."]}}